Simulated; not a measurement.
{"formula": "PbZrO3", "space_group": "Amm2", "property": "phonon-limited carrier mobility", "of": {"carriers": "electrons"}, "method": {"name": "An attempt at the iterated Boltzmann equation with all phonons and electron–phonon matrix elements in PBEsol at the structure given, dipoles and quadrupoles included, on bands that our own script fitted to HSE06's, with spin–orbit coupling in the bands but not in the permittivities", "program": "ABINIT 10.8.3, and our DFT code for HSE06's bands", "known_error": "In our tests it found imaginary phonons in several crystals that exist at 300 K, among them halides of silver and thallium, and cubic perovskites."}, "notes": ["In an oxide whose conduction band is made of d states, as this one's may be, the electrons drag a distortion of the lattice along. This calculation leaves that out, and gave two such oxides five and eight times their measured mobilities.", "Spin–orbit coupling, which the permittivities lack, can bring the bands' edges up to about 1 eV closer with so heavy an element, so the electronic permittivity may be too low.", "The remaining notes are on the crystal's structure and ground state.", "A real form can lie above another if it is made at high pressure or temperature. DFT can also misrank two forms, as r²SCAN puts rutile above anatase, and hcp Co above bcc.", "The gap in r²SCAN is typically 20 to 30% too narrow, by our tests.", "With spin–orbit coupling a gap in r²SCAN is usually too narrow, so it needn't be nearer the real one than the gap without."], "caution": "The crystal's structure or ground state is in some doubt; see the notes after the results.", "structure": {"cell": {"a": 4.134, "b": 5.894, "c": 6.024}, "sites": [["Pb", "2a", 0, 0, 0], ["Zr", "2b", 0.5, 0, 0.4408], ["O", "2a", 0, 0, 0.3889], ["O", "4e", 0.5, 0.2342, 0.1517]], "relaxed_in": "r²SCAN", "starting_structure": "a calculated one from the Materials Project"}, "values": {"drift_mobility_300K_cm2_per_V_s": null}, "ground_state": {"method": "r²SCAN", "program": "our DFT code", "energy_above_hull_meV_per_atom": 41, "magnetic_order": "none"}, "notes_on_the_results": {"notes": ["No value is given, since the crystal has imaginary phonons in PBEsol at this structure, which wasn't relaxed in PBEsol. The crystal may distort, or be held by its atoms' own motion, or PBEsol may be wrong at this structure.", "The run's numbers follow all the same, and may be far off. Its mobility at 300 K came out at 47 cm²/(V s) as a mean over directions, with 39 along a, 47 along b and 55 along c. The imaginary phonons, which reach about 13i meV, are left out of the scattering. Real phonons near zero energy scatter too strongly, since nothing here stiffens them as the atoms' own motion would at 300 K.", "The electrons lie in two valleys at the zone-boundary point k = (0, 0.5, 0.5) in the cell's reciprocal vectors. The band's next minimum is 0.51 eV further from the gap, in one valley at the zone-boundary point k = (0.5, 0, 0) in the cell's reciprocal vectors.", "Averaged over the electrons at 300 K, their conductivity mass is 0.42 mₑ as a mean over directions and their density-of-states mass, for all the valleys together, 0.73 mₑ. The mobility and that conductivity mass imply that they lose their momentum every 11 fs.", "With PBEsol's gap widened by 1.11 eV, as much as HSE06 widens it, and without spin–orbit coupling, the electronic permittivity is 5.3 as a mean over directions. The highest phonon has 97 meV.", "With a third as many wavevectors for the carriers, the mobility is 9% lower, so a finer mesh would probably raise it further.", "The remaining notes are on the crystal's structure and ground state.", "Another structure of this formula, a measured one (COD 2003071) in space group Pbam, lies 7 meV per atom below the crystal."]}, "run_times": {"this_property": ["ABINIT, PBEsol search for band valleys with its ground state (5 atoms, bands with spin–orbit coupling): 13 min on 32 vCPUs (Intel Xeon).", "ABINIT, PBEsol DFPT electron–phonon coupling with its ground state and iterative Boltzmann mobilities, completed despite an imaginary phonon (5 atoms, 4×4×4 q-mesh, k-meshes up to 32×42×42 near the band edge, bands with spin–orbit coupling): 1.8 h on 60 vCPUs (AMD EPYC)."]}}